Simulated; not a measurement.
{"formula": "MnSbSe4", "space_group": "P2/m", "property": "band gap", "method": {"name": "HSE06, without phonons or spin–orbit coupling", "program": "dft", "known_error": "In our tests HSE06 left no gap in two magnets that are measured to have one of about 1 eV or more."}, "notes": ["The calculation keeps the crystal's symmetry, so it could miss a gap that needs orbitals or charges to order, or atoms to pair.", "The remaining notes are on the crystal's structure and ground state.", "Without a U, r²SCAN+rVV10 can turn an insulating sulfide or selenide with moments into a metal, as r²SCAN did GaV₄S₈ in our tests, though most such metals had no gap in HSE06 either.", "r²SCAN+rVV10 can give a metal moments that are too large, or that the real one lacks, and can choose the wrong order."], "values": {"band_gap_eV": 0.0}, "structure": {"cell": {"a": 5.903, "b": 3.71, "c": 6.495, "beta": 91.31}, "sites": [["Mn", "1a", 0, 0, 0], ["Sb", "1f", 0, 0.5, 0.5], ["Se", "2m", 0.262, 0, 0.3093], ["Se", "2n", 0.2426, 0.5, 0.8593]], "relaxed_in": "r²SCAN+rVV10", "starting_structure": "a calculated one from the Alexandria database"}, "ground_state": {"method": "r²SCAN+rVV10", "program": "dft", "energy_above_hull_meV_per_atom": 37, "band_gap_eV": 0.0, "band_gap_with_spin_orbit_eV": 0.0, "magnetic_order": "ferromagnetic"}, "notes_on_the_results": {"notes": ["Neither spin has a gap at the Fermi level in HSE06."]}, "run_times": {"this_property": ["HSE06 single point with band energies, 2 runs (6 atoms, 108 k-points, bands at 7 k-points, spin-polarised): 36 to 37 s each on 16 vCPUs (AMD EPYC).", "PBEsol+U single point, 6 runs (6 atoms, 18 k-points, spin-polarised): 5 to 7 s each on 4 vCPUs (AMD EPYC), summing to 38 s.", "PBEsol+U search for the lowest filling of the orbitals (6 atoms, 18 k-points, spin-polarised, light settings): 4 s on 4 vCPUs (AMD EPYC).", "Together these used 22 vCPU-minutes."]}}